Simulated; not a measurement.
{"step": "H in the O vacancy + H on a nearby anion → the vacancy + H₂, in a cell of charge +2", "site": "a vacancy of O", "place": "2.1 Å into the amorphous Al₂O₃ from interface 2, amorphous InGaZn₄O₇ over amorphous Al₂O₃", "stack": "amorphous Al₂O₃ on amorphous InGaZn₄O₇", "series": ["the reactions of one O vacancy (at O129, a vacancy of O) in a stack of amorphous Al₂O₃ on amorphous InGaZn₄O₇, by the reagent", "the step H in the O vacancy + H on a nearby anion → the vacancy + H₂, in a cell of charge +2, at the O vacancy of amorphous Al₂O₃ in a stack of amorphous Al₂O₃ on amorphous InGaZn₄O₇, by its depth at interface 2, amorphous InGaZn₄O₇ over amorphous Al₂O₃"], "model": "The clean cell has 273 atoms and is 11.0 × 11.0 Å in the plane. It repeats 14 Å of amorphous InGaZn₄O₇ and 11 Å of amorphous Al₂O₃, with no vacuum. The periodic stack has 14 Å of amorphous InGaZn₄O₇ and 11 Å of amorphous Al₂O₃, with two abrupt interfaces and no hydrogen. Both glasses were melted and quenched together, with walls to keep their cations from mixing, on the learned potential NEP89, and then annealed on the learned potential PET-MAD, while a restraint kept the layers from polarising along the normal. This one was chosen from 10 that r²SCAN relaxed, by their energies, gaps, built-in fields and odd coordinations. r²SCAN aged it by keeping whichever of 490 local disturbances lowered it, and relaxed its atoms and its period at a fixed area. The disorder of so small a cell leaves a built-in field of about 0.6 V/nm in the amorphous Al₂O₃, in r²SCAN. It is one model of many possible local structures.", "method": "Plane-wave PAW DFT in our DFT code, with waves that fade out about a cutoff of 510 eV and end at 561, the one k-point (¼, ¼, ¼) and 0.01 eV of Gaussian smearing. A model of springs sketched routes for this step, with its possible partners and the sides from which they meet. A learned potential followed those, and proposed 4 routes. The meta-GGA r²SCAN took a single point at each one's top, and relaxed the ends of each, with all atoms free in a fixed lattice. It ran a climbing-image nudged elastic band of five inner images on 4 of them, and the one with about the lowest top is given, with a preference for the named bonds and for low ends. The screened hybrid HSE06 then relaxed that route's ends and band again. The values in the double range-separated hybrid HISS are single points on HSE06's structures. A charge's periodic images are removed by this study's own solution of Komsa and Pasquarello's model for layered dielectrics. A band edge is the bulk's in the same functional, lined up by the potential in its layer. Every functional's start, top and end were solved with a search for lower electronic states. This is one step at one site of one model, and another mechanism can be lower. The energies have no vibrations, tunnelling or temperature.", "known_errors": "Against 10 measured activation energies of H₂'s reaction with dangling bonds and of the H's loss, with zero-point terms, HSE06 was 0.35 eV off on average (16% of their size). That missed our marks, but beat predicting no change between like cases. The others' mean misses were: HISS 0.36 eV (17%), r²SCAN 0.39 eV (18%). At the Si and Ge of a channel, its barriers counted from H₂ in the gas were on average 0.33 eV too low (21%), and its energies to free an H atom 0.48 eV too high (18%). Some of the measured barriers count from H₂ dissolved in the oxide, which could move that first error by 0.1 eV (6%) either way. Those are all in Si, SiGe, SiC or SiO₂, and no other material's, passivant's or step's energy was checked. In 162 cases drawn at random, a wider search from another seed found a top over 0.1 eV lower in r²SCAN for 11, by up to 1.05 eV (65% of its barrier). In 124 cases, VASP's r²SCAN barrier on the same structures differed by 0.01 eV on average (0.9%).", "notes": ["In r²SCAN another route's end, with the products placed otherwise, lies 1.11 eV under this one's, so the barrier from there is that much higher."], "conventions": "The reaction energy is the end's less the start's. Each is this route's own local minimum, with the reactants or the products side by side, and their lowest form can lie well under it. Atoms keep their numbers in the clean stack, but for added ones and the site's own H, which follow those, and z runs across the layers. Each near atom is given in one periodic image, so a bond may cross the cell's edge. An IAO charge is an atom's charge in our DFT code's intrinsic atomic orbitals. This thin cell's gap is wider than the bulk's, so it can hold a carrier on atoms that it would leave in a thick layer.", "bonds_in_HSE06": {"broken": ["O82–H275", "Al150–O254", "Al152–H274", "Al169–O204"], "formed": ["Al150–O204", "Al165–O201", "H274–H275"]}, "barrier_eV": {"HSE06": 1.42, "HISS": 1.37, "r²SCAN": 1.41}, "reverse_barrier_eV": {"HSE06": 0.29, "HISS": 0.35, "r²SCAN": 0.26}, "reaction_energy_eV": {"HSE06": 1.13, "HISS": 1.02, "r²SCAN": 1.15}, "agreement_of_the_functionals": {"spread_of_the_barrier": "0.05 eV, or 4% of HSE06's barrier", "all_give_the_reaction_energy_one_sign": true}, "paths": {"HSE06": {"distance_along_it_angstrom": [0.0, 0.83, 1.81, 2.6, 3.37, 3.93, 4.52], "uncorrected_energy_eV": [0.0, 0.34, 0.88, 1.14, 1.42, 1.21, 1.13], "lengths_angstrom": {"O82–H275": [0.99, 0.98, 0.98, 0.99, 1.34, 1.9, 2.26], "Al150–O204": [3.67, 3.54, 2.78, 1.97, 1.93, 1.92, 1.92], "Al150–O254": [1.89, 1.87, 1.91, 2.51, 2.62, 2.62, 2.59], "Al152–H274": [1.63, 1.67, 1.73, 1.69, 1.74, 1.93, 2.08], "Al156–H274": [2.64, 2.86, 3.04, 3.02, 2.9, 2.95, 3.03], "Al165–O201": [2.51, 2.15, 2.02, 1.99, 1.95, 1.94, 1.94], "Al169–O204": [1.93, 2.35, 3.41, 3.84, 3.98, 4.02, 4.05], "Al169–H274": [2.3, 2.01, 2.01, 2.28, 2.82, 2.9, 3.04], "H274–H275": [1.55, 1.68, 1.69, 1.51, 0.92, 0.77, 0.77]}}, "r²SCAN": {"distance_along_it_angstrom": [0.0, 0.9, 1.8, 2.53, 3.33, 3.92, 4.49], "uncorrected_energy_eV": [0.0, 0.39, 0.92, 1.19, 1.41, 1.22, 1.14], "lengths_angstrom": {"O82–H275": [1.0, 0.98, 0.98, 1.0, 1.34, 1.91, 2.27], "Al150–O204": [3.67, 3.51, 2.8, 2.02, 1.93, 1.93, 1.93], "Al150–O254": [1.89, 1.87, 1.91, 2.41, 2.62, 2.63, 2.62], "Al152–H274": [1.63, 1.68, 1.74, 1.69, 1.74, 1.93, 2.09], "Al156–H274": [2.64, 2.87, 3.02, 3.0, 2.9, 2.94, 3.02], "Al165–O201": [2.53, 2.15, 2.03, 1.99, 1.96, 1.95, 1.95], "Al169–O204": [1.92, 2.38, 3.36, 3.82, 3.93, 3.97, 3.98], "Al169–H274": [2.32, 2.0, 1.98, 2.27, 2.81, 2.89, 3.02], "H274–H275": [1.52, 1.71, 1.72, 1.52, 0.92, 0.77, 0.77]}}}, "hydrogen's_vibrations_in_r²SCAN": {"moving_atoms_with_all_others_held": ["H274", "H275"], "harmonic_modes_per_cm": {"start": [677, 832, 910, 1004, 1780, 3077], "top": ["302i", 512, 978, 1172, 1512, 2108], "end": [280, 364, 548, 598, 998, 4057]}, "zero_point_energy_to_add_eV": {"barrier": {"H": -0.124, "D": -0.088}, "reverse_barrier": {"H": -0.035, "D": -0.025}, "reaction_energy": {"H": -0.089, "D": -0.063}}}, "rates": {"about": "Estimates as (kT/h) exp(−barrier/kT), with any zero-point term above, and with no entropy or tunnelling. They are for atoms that already lie as at that end, so the supply of a reactant isn't in them. A barrier under 0.15 eV has none, nor has a path with no top between its ends, or an end that is held or that lies over a dip. The isotope ratio is from the harmonic partition functions of the modes above. An error of 0.1 eV is a factor of 18 at 125 °C, and of 6 at 400 °C.", "forward at 125 °C": {"log10_per_second": {"HSE06": -3.5, "HISS": -2.9, "r²SCAN": -3.4}, "spread_in_decades": 0.6, "rate_over_that_with_D_for_every_moving_H": 3.0}, "forward at 400 °C": {"log10_per_second": {"HSE06": 3.4, "HISS": 3.8, "r²SCAN": 3.5}, "spread_in_decades": 0.4, "rate_over_that_with_D_for_every_moving_H": 2.1}, "reverse at 125 °C": {"log10_per_second": {"HSE06": 9.7, "HISS": 8.9, "r²SCAN": 10.1}, "spread_in_decades": 1.2, "rate_over_that_with_D_for_every_moving_H": 2.1}, "reverse at 400 °C": {"log10_per_second": {"HSE06": 11.2, "HISS": 10.8, "r²SCAN": 11.5}, "spread_in_decades": 0.7, "rate_over_that_with_D_for_every_moving_H": 2.0}}, "electrons_in_HSE06": {"gap of amorphous InGaZn₄O₇, eV": 2.47, "start": {"iao_charges": {"H274": -0.29, "H275": 0.39, "Al156": 1.35, "Al152": 1.14, "Al169": 1.33, "O82": -0.81}}, "top": {"iao_charges": {"H274": -0.18, "H275": 0.26, "Al156": 1.34, "Al152": 1.23, "Al169": 1.42, "O82": -0.91}}, "end": {"iao_charges": {"H274": 0.08, "H275": 0.04, "Al156": 1.32, "Al152": 1.28, "Al169": 1.41, "O82": -0.99}}}, "ends_in_HSE06": {"start": [{"atom": "H274", "bonds_angstrom": {"Al152": 1.627}}, {"atom": "H275", "bonds_angstrom": {"O82": 0.988}}, {"atom": "Al156", "bonds_angstrom": {"O238": 1.75, "O204": 1.753, "O82": 1.791, "O132": 1.819}, "bond_angles_degrees": [84.8, 105.3, 107.3, 115.7, 116.2, 127.0]}, {"atom": "Al152", "bonds_angstrom": {"H274": 1.627, "O221": 1.751, "O135": 1.757, "O113": 1.806}, "bond_angles_degrees": [97.8, 106.7, 107.2, 111.5, 112.9, 120.5]}, {"atom": "Al169", "bonds_angstrom": {"O100": 1.782, "O109": 1.838, "O198": 1.863, "O204": 1.925}, "bond_angles_degrees": [95.8, 99.1, 106.9, 112.2, 113.8, 123.8]}, {"atom": "O82", "bonds_angstrom": {"H275": 0.988, "Al156": 1.791, "Ga1": 2.016, "Zn44": 2.205}, "bond_angles_degrees": [89.4, 99.5, 100.6, 110.2, 112.7, 143.4]}], "end": [{"atom": "H274", "bonds_angstrom": {"H275": 0.766}}, {"atom": "H275", "bonds_angstrom": {"H274": 0.766}}, {"atom": "Al156", "bonds_angstrom": {"O82": 1.686, "O204": 1.728, "O238": 1.788, "O132": 1.807}, "bond_angles_degrees": [86.1, 89.3, 94.1, 110.1, 126.1, 137.1]}, {"atom": "Al152", "bonds_angstrom": {"O135": 1.71, "O113": 1.718, "O221": 1.722}, "bond_angles_degrees": [105.9, 119.9, 129.9]}, {"atom": "Al169", "bonds_angstrom": {"O100": 1.694, "O109": 1.728, "O198": 1.735}, "bond_angles_degrees": [110.3, 113.0, 135.9]}, {"atom": "O82", "bonds_angstrom": {"Al156": 1.686, "Ga1": 1.92, "Zn44": 1.979}, "bond_angles_degrees": [94.5, 103.3, 146.1]}]}, "near_atoms_in_HSE06_angstrom": {"start": {"H275": [0.15, -0.17, 0.48], "H274": [-0.19, 0.61, -0.82], "O82": [0.51, -1.04, 0.77], "Al152": [-1.37, 1.68, -0.48], "Al156": [0.98, -1.75, -0.8], "O109": [1.72, 1.79, 0.52], "O113": [-1.77, 1.48, 1.27], "Ga1": [-0.87, -2.19, 1.68], "Zn44": [1.3, -0.45, 2.75], "O238": [-0.46, -2.5, -1.48], "Al169": [1.94, 1.34, -1.25], "O204": [2.01, -0.56, -1.57], "O68": [-2.31, -2.27, 0.59], "O135": [-0.75, 3.32, -0.39], "O120": [0.44, 1.24, 3.14], "O221": [-2.62, 1.49, -1.69], "O69": [-0.49, -1.29, 3.19], "In20": [0.21, 3.09, 1.6], "O263": [-1.48, -0.61, -3.33], "O100": [1.15, 2.51, -2.34], "O84": [0.0, -3.73, 1.58], "Al189": [3.31, 1.86, 1.38], "O132": [1.63, -3.45, -0.74], "O205": [4.15, 0.49, 0.68], "Al150": [0.65, -3.86, -2.43], "Zn58": [-3.8, 1.76, 1.13], "O198": [3.67, 1.99, -1.51], "Al177": [0.36, -4.68, 0.11], "O266": [3.27, 0.45, -3.62], "Al154": [-1.4, 4.64, -1.43], "O223": [-3.14, 4.26, -1.28], "Al165": [1.64, 4.24, -2.11], "O254": [0.35, 5.46, -1.63], "O107": [3.07, 4.75, -1.22], "O201": [2.26, -4.45, -2.86], "Al184": [4.52, 3.66, -0.82]}, "top, those over 0.1 Å from the start": {"H275": [0.0, 0.0, 0.0], "H274": [-0.29, 0.53, -0.7], "O82": [0.57, -0.95, 0.74], "Al152": [-1.55, 1.66, -0.32], "Al156": [1.1, -2.02, -0.51], "O109": [1.74, 1.98, 0.59], "O113": [-1.95, 1.38, 1.35], "Ga1": [-0.82, -2.12, 1.63], "Zn44": [1.27, -0.35, 2.6], "O238": [-0.35, -2.67, -1.31], "Al169": [1.96, 2.18, -1.12], "O204": [1.95, -1.7, -1.98], "O135": [-0.77, 3.2, -0.27], "O120": [0.4, 1.35, 3.1], "In20": [0.22, 3.16, 1.73], "O100": [1.06, 2.81, -2.4], "O132": [1.74, -3.69, -0.54], "Al150": [1.02, -3.31, -2.46], "Zn58": [-3.96, 1.73, 1.2], "O198": [3.64, 2.13, -1.57], "O266": [3.2, 0.32, -3.55], "Al154": [-1.33, 4.53, -1.42], "O223": [-3.08, 4.14, -1.32], "Al165": [1.68, 4.64, -2.33], "O254": [0.31, 5.34, -1.53], "O201": [2.2, -4.55, -2.86]}, "end, those over 0.1 Å from the start": {"H275": [-0.23, 0.38, -0.59], "H274": [-0.46, 0.46, -1.31], "O82": [0.68, -1.11, 0.86], "Al152": [-1.71, 1.8, -0.31], "Al156": [1.11, -2.0, -0.51], "O109": [1.74, 1.97, 0.59], "O113": [-1.97, 1.39, 1.34], "Ga1": [-0.76, -2.13, 1.61], "Zn44": [1.27, -0.37, 2.6], "O238": [-0.35, -2.64, -1.31], "Al169": [2.0, 2.24, -1.1], "O204": [1.95, -1.71, -1.99], "O135": [-0.75, 3.22, -0.29], "O120": [0.4, 1.34, 3.1], "In20": [0.23, 3.15, 1.74], "O100": [1.07, 2.81, -2.4], "O84": [-0.23, -3.86, 1.57], "O132": [1.71, -3.7, -0.52], "Al150": [1.0, -3.32, -2.45], "Zn58": [-4.02, 1.67, 1.26], "O198": [3.67, 2.11, -1.56], "Al177": [0.31, -4.77, 0.06], "O266": [3.2, 0.31, -3.56], "O223": [-3.08, 4.1, -1.33], "Al165": [1.68, 4.65, -2.34], "O254": [0.31, 5.35, -1.53], "O201": [2.21, -4.55, -2.85]}}, "other_routes_in_r²SCAN": ["Its top lies 0.42 eV under the given one's, and in it O204–H274 also forms and H274–H275 doesn't change as named.", "Its top lies 0.10 eV over the given one's.", "Its top lies 0.19 eV over the given one's."], "run_times": ["r²SCAN relaxation in our DFT code (273 atoms): 41 s on 16 vCPUs (AMD EPYC).", "r²SCAN single point with a search for lower states in our DFT code, 4 runs (273 to 274 atoms): 156 to 334 s each on 16 vCPUs (AMD EPYC, Intel Xeon).", "sketches of the reaction's routes from a model of springs: 3 s on 2 vCPUs (AMD EPYC).", "searches for saddles and their ends with a learned potential, and not DFT (274 atoms): 73 s on one shared H100.", "r²SCAN single point in our DFT code, 4 runs (274 atoms): 45 to 111 s each on 16 vCPUs (AMD EPYC, Intel Xeon).", "r²SCAN relaxation of a reaction's end in our DFT code, 8 runs (274 atoms): 90 to 252 s each on 16 vCPUs (AMD EPYC, Intel Xeon).", "r²SCAN elastic band in our DFT code, 4 runs (274 atoms): 1,384 to 1,880 s each on 16 vCPUs (AMD EPYC, Intel Xeon).", "HSE06 relaxation in our DFT code (273 atoms): 400 s on 16 vCPUs (AMD EPYC).", "HSE06 single point with a search for lower states in our DFT code (273 atoms): 607 s on 32 vCPUs (AMD EPYC).", "HSE06 relaxation of a reaction's end in our DFT code, 2 runs (274 atoms): 14 to 20 s each on one H200.", "HSE06 elastic band in our DFT code (274 atoms): 82 s on one H200.", "HSE06 single point with a search for lower states in our DFT code, 3 runs (274 atoms): 36 to 38 s each on one H200.", "HISS single point with a search for lower states in our DFT code, 3 runs (274 atoms): 51 to 53 s each on one H200.", "HISS single point with a search for lower states in our DFT code (273 atoms): 625 s on 32 vCPUs (AMD EPYC).", "r²SCAN displacements of hydrogen in our DFT code, 3 runs (274 atoms): 285 to 416 s each on 16 vCPUs (AMD EPYC, Intel Xeon)."]}